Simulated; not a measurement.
{"formula": "Sr2Pt8P", "space_group": "Amm2", "property": "orbital make-up of the electronic states", "method": {"name": "r²SCAN, with Löwdin's projections of the states", "program": "our DFT code", "known_error": "In our tests on 61 crystals, our DFT code and VASP agreed within 0.05 eV on a centre and 1 point on a share nine times in ten, but another choice of orbitals often changes a share by 10 to 60% of itself, and typically moves a centre by 0.1 eV, or by 0.3 for an early metal's d and 0.7 for a metal's p."}, "notes": ["Our DFT code projects the states on free atoms' orbitals, made orthogonal by Löwdin's method, and our own script averages over energy, so counts and shares are approximate.", "A shell's centre is the mean energy of the middle 80% of its filled states, over all its element's atoms, and its marks are the means around their 10% and 90% points. Its count includes its share of the bonds, so a formally empty shell has one too.", "Energies are from the Fermi level, and states are counted down to −12 eV, or −17 for P 3p. A shell may have gaps between its marks, so its centre is a mean and needn't be a level. Weight in a distant band can pull a mark far out, and the centre too.", "Densities of states are of both spins, and are converged to about 5%, except beside narrow peaks and in dips. Those at the Fermi level are averaged over about 0.1 eV, so beside a steep edge they take in its tail.", "The rest of the states lies in shells that aren't named, such as most elements' outer s, or in no orbital, as between the atoms. Most metals' empty p shells aren't projected on, so their neighbours' counts and shares take in part of that weight.", "The empty d shell of Sr is projected on for the shares, and not for the counts.", "The d shell of Sr is wide enough to take in part of the neighbours' states, so its weight at the Fermi level can be too high.", "These states are calculated without spin–orbit coupling, which would split Pt 5d."], "values": {"filled_shells": {"Pt 5d": {"electrons_per_atom": 9.0, "centre_eV": -3.19, "lower_mark_eV": -5.5, "upper_mark_eV": -1.1}, "P 3p": {"electrons_per_atom": 3.5, "centre_eV": -5.56, "lower_mark_eV": -7.5, "upper_mark_eV": -1.4}}, "states_at_the_fermi_level_per_eV_per_atom": 0.4, "mean_states_per_eV_per_atom_in_ranges_from_the_fermi_level": {"−1.5 to 0 eV": 0.85, "−0.3 to 0 eV": 0.41, "0 to 0.3 eV": 0.41, "0 to 1.5 eV": 0.38}, "shares_at_the_fermi_level_percent": {"Pt 5d": 73, "Sr 4d": 6, "P 3p": 5, "the rest": 17}, "states_at_the_fermi_level_per_eV_per_atom_of_its_element": {"Sr 4d": 0.12, "Pt 5d": 0.4, "P 3p": 0.22}}, "structure": {"cell": {"a": 4.245, "b": 17.716, "c": 5.446}, "sites": [["Sr", "4d", 0, 0.1213, 0], ["Pt", "2a", 0, 0, 0.488], ["Pt", "2b", 0.5, 0, 0.868], ["Pt", "4d", 0, 0.2007, 0.4999], ["Pt", "4e", 0.5, 0.1094, 0.4955], ["Pt", "4e", 0.5, 0.2487, 0.7529], ["P", "2b", 0.5, 0, 0.2755]], "relaxed_in": "r²SCAN", "starting_structure": "a calculated one, made by putting other elements into a structure from the Materials Project or the Crystallography Open Database and relaxing it with the learned potential PET-OMat"}, "ground_state": {"method": "r²SCAN", "program": "our DFT code", "energy_above_hull_meV_per_atom": 0, "magnetic_order": "none"}, "notes_on_the_results": {"notes": ["Within 1.5 eV of the Fermi level the density of states, per eV and atom and averaged over about 0.1 eV, is highest (1.65) at the lower end of that range. Within 1.5 eV of the Fermi level it is lowest (0.34) at +1.00 eV."]}, "run_times": {"this_property": ["Our DFT code, r²SCAN single point with density of states, 2 runs (11 atoms, 441 k-points, 2,704-point k-mesh for the density of states): 93 s to 1.7 min each on 16 vCPUs (AMD EPYC).", "Of these, the runs added for the analysis of the shells (methods run: r²SCAN) used 25 vCPU-minutes.", "Of these, the runs added for the analysis of the Fermi level (methods run: r²SCAN) used 28 vCPU-minutes.", "A calculation may also rest on runs that weren't added for it."]}}